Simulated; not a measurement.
{"property": "migration barrier of a dopant or an impurity", "host": "InP", "host_structure": "zinc-blende", "guest": "V", "defect": "interstitial V", "charge": 2, "unpaired_electrons": 3, "choice_of_charge": "A rough first look in r²SCAN tried the charges +4, +3, +2, +1 and 0. This one was taken as the lowest of those over part of the gap. It needn't be the stable one at a given Fermi level.", "definition": "The highest point of the lowest path that was found on which the guest can travel without end in at least one direction, counted from the defect's lowest form (a form is a relaxed local minimum), at a fixed charge and spin. As for diffusion in equilibrium, the path needn't pass through that form, though a guest that starts there has to get out of it first. The guest may take a host atom's site while that atom stays beside it (within 3.3 Å for the lowest form, unless the path has a lower one, and about 4.7 Å on the way, or 0.3 Å more in the larger cell). It leaves out the energy to form the defect, and any trapping at others.", "method": "Plane-wave PAW DFT in our DFT code, on the host's r²SCAN lattice, with the supercell fixed and all atoms free. Forms were relaxed from many starts and joined by climbing-image elastic bands, in r²SCAN at 420 eV, in 64 sites with 2×2×2 k-points. The search then went on from its low forms and hops in 216 sites with one mean-value k-point. In all it took 87 relaxations and 33 bands in r²SCAN. r²SCAN's barrier is from single points on the deciding structures, at 520 eV with 2×2×2 k-points. HSE06's adds to each of those the change from r²SCAN to HSE06 in the 64-site cell, where both relaxed the forms and the bands. HSE06 had no search of its own. The number of unpaired electrons was held, and a path on which it changes could be lower. A charged cell has a uniform background, and no correction, which would nearly cancel in a barrier. There is no zero-point, thermal, spin–orbit or added dispersion term.", "known_errors": "Against measured barriers of interstitials, r²SCAN missed 13 in covalent semiconductors, mostly silicon, by 0.11 eV on average (at worst 0.75 too low); 5 of H, Li and He in TiO₂, SnO₂ and In₂O₃ by 0.42 eV on average (at worst 1.15 too low); and 10 loosely measured ones, most in nitrides, by 0.43 eV on average (at worst 1.15 too low). HSE06 did about as well. None was of a halogen or in HfO₂, ZrO₂ or Al₂O₃, and a measured barrier can include trapping or be along a harder direction. The search can miss a lower form or path. A second one, with other random starts and twice the effort, moved 3 of 97 barriers by over 0.1 eV. VASP, on the same structures, came within 0.02 eV of 18 r²SCAN barriers of closed-shell defects in hosts with a gap, on average, and 0.11 at worst.", "migration_barrier_eV": {"r2SCAN": 1.02, "HSE06": 0.95}, "r2SCAN_barrier_is_for_travel": "in all three dimensions", "directions": {"about": "These are r²SCAN's as relaxed, and those by extent count from form A. Directions and planes are in the conventional cell, and stand for their equivalents, which together may span more dimensions than one path does. All but the lowest had a lighter search, and so are upper bounds.", "r2SCAN_barriers_by_extent_of_travel_eV": {"in all three dimensions": 1.03}}, "path": {"about": "Structures and energies here are r²SCAN's as relaxed, before the final single points, and energies count from form A. A letter stands for all of a form's copies by symmetry, and a hop may be taken either way. Up to five of the lowest forms are listed, with those on the path. Other atoms than those named may lie well off their sites.", "forms": {"A": {"r2SCAN_energy_eV": 0.0, "is": "V between the sites. Nearest to the guest are 4 P at 2.44 to 2.53 Å."}, "B": {"r2SCAN_energy_eV": 0.09, "is": "V between the sites. Nearest to the guest are 6 P at 2.83 to 2.85 Å and 4 In at 2.84 to 2.85 Å."}, "C": {"r2SCAN_energy_eV": 1.45, "is": "V on a site of In, with a displaced In atom 2.7 Å from it. Nearest to the guest are 4 P at 2.40 to 2.48 Å and 1 In at 2.71 Å."}}, "hops": [{"hop": 1, "between": ["A", "B"], "largest_moves": "V by 2.5 Å", "r2SCAN_energies_along_it_eV": [0.0, 0.25, 0.68, 1.03, 0.69, 0.23, 0.09], "is_the_highest": true, "its_moments_or_occupations_change_on_the_way": true}], "a_sequence_of_hops_that_repeats": [1, 1], "at_the_highest_saddle": "Nearest to the guest are 3 P at 2.44 to 2.46 Å and 3 In at 2.72 to 2.81 Å."}, "other_spins_with_energies_over_this_lowest_form": [{"unpaired_electrons": 1, "lowest_form_eV": {"r2SCAN_in_the_smaller_cell": 0.65}, "top_of_its_path_eV": {"r2SCAN_in_the_smaller_cell": 1.54}}], "r2SCAN_as_relaxed_by_sites_in_the_supercell_eV": {"64": 1.01, "216": 1.03, "64, for the larger cell's form and saddle": 1.03}, "structures": {"about": "The cells are the host's r²SCAN ones. The atoms are those within 4.5 Å of the guest, in Å from it, as r²SCAN relaxed them. The saddle needn't lie beside the lowest form.", "space_group": "F-43m (216)", "conventional_cell_ang": [[5.907, 0.0, 0.0], [0.0, 5.907, 0.0], [0.0, 0.0, 5.907]], "supercell_ang": [[0.0, -17.722, 0.0], [-17.722, 0.0, 0.0], [0.0, 0.0, -17.722]], "lowest_form": ["V 0.00 0.00 0.00", "P -1.41 1.41 -1.41", "P 1.48 1.43 1.48", "P 1.48 -1.48 -1.43", "P -1.43 -1.48 1.48", "In 0.06 3.09 0.06", "In 0.06 -0.06 -3.09", "In -3.09 -0.06 0.06", "In 0.02 -0.03 3.12", "In 0.02 -3.12 0.03", "In 3.12 -0.03 0.03"], "highest_saddle": ["V 0.00 0.00 0.00", "P -2.27 0.62 -0.62", "P 0.54 -2.30 -0.67", "P 0.54 0.67 2.30", "In 2.36 -0.96 0.96", "In -0.97 -0.98 -2.45", "In -0.96 2.45 0.98", "In 2.02 2.12 -2.12", "P 3.52 0.64 -0.64", "P 0.58 0.63 -3.64", "P 0.58 3.65 -0.63", "In -0.93 -3.81 0.85", "In -0.93 -0.84 3.82", "In -3.85 -0.85 0.85", "P -2.38 -2.32 2.32"]}, "warnings_in_any_run_including_those_set_aside": {"cutoff_below_recommended": "The cutoff of 420 eV is below the recommended 500 eV.", "changed_orbitals": "An atom's p, d or f electrons moved to other orbitals or atoms between two SCF runs.", "neb_electronic_states": "The barrier may be based on energies from two different electronic states.", "neb_end_point": "The first end point is at least 0.288 eV higher than another geometry on the same side of the energy maximum, so the barrier from this end point is underestimated.", "unstable_start": "The SCF energy dropped by 0.368 eV from the starting state, which is more than expected.", "changed_spin": "The magnetic moment of an atom or the cell changed by 1.1 Bohr magnetons between two SCF runs."}, "run_times": ["a first look at one charge, with several r²SCAN relaxations side by side, in our DFT code (65 atoms): 1,766 s on 16 vCPUs (AMD EPYC).", "a stretch of the search, which is many r²SCAN relaxations and elastic bands, in our DFT code, 12 runs (65 atoms): 3,245 to 10,305 s each on 16 vCPUs (AMD EPYC, Intel Xeon).", "r²SCAN single point, in our DFT code, 6 runs (65 atoms): 80 to 165 s each on 16 vCPUs (AMD EPYC, Intel Xeon).", "a stretch of the search, which is many r²SCAN relaxations and elastic bands, in our DFT code (217 atoms): 6,778 s on 32 vCPUs (AMD EPYC).", "r²SCAN single point, at the higher cutoff and on the finer mesh, in our DFT code, 4 runs (217 atoms): 435 to 1,280 s each on 32 vCPUs (AMD EPYC).", "relaxations in r²SCAN and then in HSE06, in our DFT code, 2 runs (65 atoms): 671 to 676 s each on 16 vCPUs (AMD EPYC).", "relaxations in r²SCAN and then in HSE06, in our DFT code (65 atoms): 559 s on 32 vCPUs (AMD EPYC).", "elastic bands in r²SCAN and then in HSE06, with their ends' relaxations, in our DFT code, 4 runs (65 atoms): 1,213 to 2,647 s each on 32 vCPUs (AMD EPYC, Intel Xeon).", "HSE06 single point, in our DFT code (65 atoms): 618 s on 16 vCPUs (AMD EPYC)."]}